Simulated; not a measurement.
{"formula": "CuV4Se8", "space_group": "F-43m", "property": "relaxed structure and formation energy", "method": {"name": "r²SCAN", "program": "dft", "known_error": "On magnetic metals in our tests, it missed measured formation enthalpies by 0.08 eV per atom and volumes by 2% on average. Its competing phases and elements may have used any of our builds. Put on one zero, their energies agreed within 0.13 meV per atom in nine of ten, but about one magnetic run in fifty ended in another state."}, "notes": ["A learned potential took the relaxation's first steps, and DFT finished it. No distortion of lower symmetry was looked for, except any that an order of spins or orbitals brings, so the crystal may be unstable against one.", "The hull is built from a list of measured and predicted phases of these elements, in the same method. Most of those were relaxed by a learned potential and then loosely by DFT, which in a few left the potential's cell as it was.", "In our tests the cohesive energies of 22 transition metals missed by 0.4 eV per atom on average, and a compound carries its elements' errors in proportion.", "The states at the Fermi level are averaged over about 0.1 eV.", "A label such as Se1 counts that element's sites, in the structure's order.", "The formation energy is relative to fcc Cu, bcc V and trigonal Se.", "Our list of phases has no other structure of this formula, so none was compared.", "Without a U, r²SCAN can turn an insulating sulfide or selenide with moments into a metal, as r²SCAN did GaV₄S₈ in our tests, though most such metals had no gap in HSE06 either.", "r²SCAN can give a metal moments that are too large, or that the real one lacks, and can choose the wrong order."], "structure": {"cell": {"a": 10.181}, "sites": [["Cu", "4a", 0, 0, 0], ["V", "16e", 0.3892, 0.3892, 0.3892], ["Se", "16e", 0.1342, 0.1342, 0.1342], ["Se", "16e", 0.6285, 0.6285, 0.6285]], "relaxed_in": "r²SCAN", "before_relaxation": {"source": "a calculated one from the Alexandria database", "space_group": "F-43m", "cell": {"a": 10.189}, "sites": [["Cu", "4a", 0, 0, 0], ["V", "16e", 0.39, 0.39, 0.39], ["Se", "16e", 0.1352, 0.1352, 0.1352], ["Se", "16e", 0.6299, 0.6299, 0.6299]]}}, "values": {"formation_energy_eV_per_atom": -0.829, "energy_above_hull_meV_per_atom": 9, "cohesive_energy_eV_per_atom": 4.12, "band_gap_eV": 0.0, "states_at_fermi_level_per_eV_per_atom": 0.57, "unenhanced_sommerfeld_coefficient_mJ_per_K2_per_mol_of_atoms": 1.34, "density_g_per_cm3": 5.66, "volume_Å3_per_atom": 20.3, "magnetic_order": "ferromagnetic", "kind_of_order_is_decided_in_this_method": true, "net_moment_μB_per_formula_unit": 5.92, "dimensions_of_bonding": 3, "is_polar": false, "nearest_neighbours_Å": {"Cu–Se": 2.37, "V–Se": 2.45}, "neighbours": {"Cu": "4 Se at 2.37 Å [CuSe₄ tetrahedron]", "V": "6 Se (3 at 2.45 and 3 at 2.62 Å) and 3 V at 3.19 Å [VSe₆ octahedron, angles 79 to 98°]", "Se1": "1 Cu at 2.37 Å and 3 V at 2.62 Å", "Se2": "3 V at 2.45 Å"}, "lowest_mixture_of_other_formulas": [{"formula": "V5Se8", "space_group": "C2/m", "share_of_atoms": 0.678, "formation_energy_eV_per_atom": -0.98, "structure_is_from": "the Materials Project"}, {"formula": "Cu3VSe4", "space_group": "P-43m", "share_of_atoms": 0.205, "formation_energy_eV_per_atom": -0.576, "structure_is_from": "the Materials Project"}, {"formula": "V2Se9", "space_group": "C2/c", "share_of_atoms": 0.117, "formation_energy_eV_per_atom": -0.478, "structure_is_from": "the Materials Project"}], "energy_above_that_mixture_meV_per_atom": 9}, "notes_on_the_results": {"notes": ["Through its 4 Se, Cu shares corners with 12 V. Through its 6 Se, V shares edges with 6 V, and corners with 3 Cu.", "The relaxed crystal is itself among the listed phases, one from Alexandria."]}, "run_times": {"relaxation_and_ground_state": ["The learned potential PET-OMat, first guess at the structure, which DFT may not use (13 atoms): 9 s on 4 vCPUs (AMD EPYC).", "r²SCAN single point, 12 runs: from 9 s to 2.2 min (both of those: 13 atoms, 4×4×4 k-mesh, spin-polarised, light settings) on 4 vCPUs, summing to 6.4 min.", "r²SCAN single point, 2 runs (26 atoms, 108 k-points, spin-polarised, light settings): 41 to 57 s each on 16 vCPUs (AMD EPYC).", "r²SCAN single point (26 atoms, 256 k-points, spin-polarised): 5 s on one H100 GPU.", "r²SCAN relaxation, 2 runs (spin-polarised, 5 steps): 38 s (13 atoms, 6×6×6 k-mesh) and 2.1 min (26 atoms, 108 k-points) on 4 vCPUs (AMD EPYC).", "r²SCAN single point, 4 runs (13 atoms, spin-polarised, light settings): from 40 s (4×4×4 k-mesh) to 81 s (6×6×6 k-mesh) on 4 vCPUs, summing to 3.8 min.", "r²SCAN single point (26 atoms, 108 k-points, spin-polarised, light settings): 85 s on 16 vCPUs (AMD EPYC).", "r²SCAN single point with band energies, 2 runs (13 atoms, 8×8×8 k-mesh, spin-polarised): 27 s (bands at 2 k-points) and 2.8 min (bands at 47 k-points) on 4 vCPUs.", "Together these used 1.9 vCPU-hours and 5 s of an H100."]}}